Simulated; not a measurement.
{"formula": "SnNS", "space_group": "P2_1/c", "property": "electric field gradients and quadrupole couplings", "method": {"name": "r²SCAN+rVV10", "program": "dft", "known_error": "In our tests on 74 crystals, 83 quadrupole couplings of various elements lay typically 10% from the measured ones, and within 25% four times in five, though small ones can be far off."}, "notes": ["The gradients are for atoms at rest. Vzz is the tensor's principal value of largest size. A coupling is the size of eQVzz/h, for the isotope's tabulated quadrupole moment Q (Stone, IAEA, INDC(NDS)-0833, 2021).", "Spin–orbit coupling is left out, which can move the gradients at and beside Sn. In our tests it moved some heavy elements' by next to nothing, and Bi's in Bi₂Se₃ by over half.", "The remaining notes are on the crystal's structure and ground state.", "The gap in r²SCAN+rVV10 is typically 20 to 30% too narrow, by our tests."], "structure": {"cell": {"a": 9.331, "b": 4.037, "c": 8.149, "beta": 102.59}, "sites": [["Sn", "4e", 0.1607, 0.2479, 0.1648], ["N", "4e", 0.514, 0.0841, 0.0539], ["S", "4e", 0.1194, 0.7498, 0.4046]], "relaxed_in": "r²SCAN+rVV10", "starting_structure": "a calculated one from the Alexandria database"}, "values": {"sites": {"Sn": {"Vzz_1e21_V_per_m2": -19.1, "asymmetry": 0.01}, "N": {"Vzz_1e21_V_per_m2": -11.3, "asymmetry": 0.02, "Vzz_axis": "towards a neighbouring N", "isotope": "14N", "quadrupole_coupling_size_MHz": 5.59, "highest_NQR_line_MHz": 4.22}, "S": {"Vzz_1e21_V_per_m2": -0.2, "asymmetry": 0.68, "isotope": "33S", "quadrupole_coupling_size_MHz": 0.342, "highest_NQR_line_MHz": 0.184}}}, "ground_state": {"method": "r²SCAN+rVV10", "program": "dft", "energy_above_hull_meV_per_atom": 65, "magnetic_order": "none"}, "notes_on_the_results": {"notes": ["Among the atoms of N, Vzz lies along 2 different directions.", "By Löwdin's projections, N's p orbital along the axis of Vzz holds 1.35 electrons, and the two across it 0.99 each on average. These counts move charge from anions to cations, so they compare only between sites with like neighbours, and to about 0.03 electron. In our tests such counts followed large changes of a gradient, but not always those of about 10%."]}, "run_times": {"this_property": ["r²SCAN+rVV10 single point with electric field gradients (12 atoms, 120 k-points): 8 s on 16 vCPUs (AMD EPYC).", "r²SCAN+rVV10 single point (12 atoms, 120 k-points): 11 s on 16 vCPUs (AMD EPYC).", "Together these used 5.1 vCPU-minutes."]}}